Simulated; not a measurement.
{"formula": "AuGaGe", "space_group": "P6_3mc", "property": "band gap", "method": {"name": "HSE06, without phonons or spin–orbit coupling", "program": "dft", "known_error": "In our tests HSE06 closed several narrow gaps, of up to 0.3 eV, and an optical one of 0.75 eV. A zero can also be false where the real crystal has a lower symmetry."}, "structure": {"cell": {"a": 4.406, "c": 7.471}, "sites": [["Au", "2a", 0, 0, 0], ["Ga", "2b", "1/3", "2/3", 0.0893], ["Ge", "2b", "1/3", "2/3", 0.4214]], "relaxed_in": "r²SCAN", "starting_structure": "a calculated one from the Alexandria database"}, "values": {"band_gap_eV": 0.0, "band_gap_with_spin_orbit_eV": null}, "ground_state": {"method": "r²SCAN", "program": "dft", "energy_above_hull_meV_per_atom": 93, "band_gap_eV": 0.0, "band_gap_with_spin_orbit_eV": 0.0, "magnetic_order": "none"}, "notes_on_the_results": {"notes": ["HSE06 with spin–orbit coupling wasn't run, since so plain a metal would have no gap with it either."]}, "run_times": {"this_property": ["HSE06 single point with band energies (6 atoms, 144 k-points, bands at 4 k-points): 42 s on 16 vCPUs (Intel Xeon)."]}}